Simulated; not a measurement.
{"reaction": "[Mn(C₃H₂O₄)(H₂O)₄] + C₃H₂O₄²⁻ ⇌ [Mn(C₃H₂O₄)₂(H₂O)₂]²⁻ + 2 H₂O", "what": "Binding of C₃H₂O₄²⁻, to give Mn(II) with 2 × malonate, at a net charge of −2", "ligand": {"name": "malonate", "as_a_neutral_molecule": "C₃H₄O₄", "SMILES_without_its_movable_protons,_and_with_its_donors_numbered": "[O-:1]C(=[O:2])CC([O-:3])=[O:4]"}, "about": "An equilibrium in water at 25 °C and infinite dilution, of the sort that decides what wet etches, cleans and polishes dissolve and keep in solution. A complex here has one central atom, and is given in its lowest form found, with whatever number of bound waters that has. Ions and ligands are crossed to fill series, so many of these species would really precipitate, polymerise or react further, or form too slowly to be seen, and none of that is considered.", "series": ["Binding of C₃H₂O₄²⁻, to give M(II) with 2 × malonate, at a net charge of −2", "Binding of L, with a charge of −2, to give Mn(II) with 2 × L, at a net charge of −2", "Binding of C₃H₂O₄²⁻, to give Mn(II) with n × malonate, at a net charge of +2 − 2n"], "method": {"solvent": "There are two models of the water, both inside a continuum. The fuller one gives each solute 12 explicit outer waters, beyond any that are bound to its centre. The other has no outer waters. The continuum has no hydrogen bonds, and hydrates small or highly charged ions too weakly, so without outer waters a reaction that neutralises charge is often too favourable by many powers of ten.", "structures": "The learned potential OrbMol-v2, with a cheap continuum and corrections from DFT, searched the number of bound waters, the donors, the protons' places, the shape and the conformation. The lowest forms were then relaxed in B3LYP-D4 by PySCF, in C-PCM water with SMD's radii, with def2-SVP on H to F, def2-TZVP on heavier atoms (less the main groups' f functions), and diffuse functions on N, chalcogens and halogens. They were ranked by their free energy in ωB97M-V, the main method, less 8 kJ/mol for each bound water, which is our estimate of its gain from outer waters. The lowest was given outer waters, as were any close second and any likely form with one or two more bound waters, which may last only among outer ones. The lowest of those was then taken, by that method and the potential's vibrations, or by DFT's own where those were in doubt. It's used in every method. The model with no outer waters uses the form from which that cluster was begun, which needn't be its own lowest. Except under its clusters, a species is described below as it is with no outer waters.", "outer_waters": "The learned potential searched about 250 arrangements of the outer waters on that form, and B3LYP-D4 relaxed the whole of the likeliest cluster in which the solute keeps its protons and ligands. Its vibrations are from one-sided differences of DFT's forces, less the potential's estimate of their anharmonic error. A solute X has the chemical potential of X(H₂O)₁₂, less that of (H₂O)₁₂ at a twelfth of the liquid's concentration. One minimum so stands for the liquid's many arrangements. Bound waters may come off as it relaxes, which leaves more than 12 outer ones, and those further ones are subtracted at water's own chemical potential. The solute's conformation isn't searched again among the waters, so it may keep an inner hydrogen bond that they would really open. A free ligand, or an ion with only water's ligands, usually has the mean of two or three independent searches. Any CCSD(T) value with outer waters is ωB97M-V's, plus what CCSD(T) changes in the reaction without them, in which each proton is for this counted as H₃O⁺ less H₂O. There is none if a species has another form among the waters.", "free_energies": "All methods share the terms for nuclear motion: a rigid rotor with B3LYP-D4's unscaled harmonic vibrations, from differences of its forces, with Grimme's free-rotor entropy for modes under about 100 cm⁻¹. Small imaginary wavenumbers, which waters' nearly free turns often give, count as real. The terms include the spin's multiplicity and the symmetry number, which for a complex and its clusters is that of its donors on the nearest ideal polyhedron, halved if it's chiral and its ligand isn't. A linear complex has the whole molecule's, if that is larger. Other forms, conformers and orbital degeneracy aren't counted. Solutes are at 1 mol/L, and water is the pure liquid.", "stand_ins": "So it searched again, with a closed-shell element standing in for the centre, for the forms and outer waters of [Mn(C₃H₂O₄)₂(H₂O)₂]²⁻. DFT relaxed both results with the real element, and the second was taken if it was clearly lower or a new form.", "energies": "Final energies are single points by PySCF, in the def2-TZVPD basis with density fitting, in SMD's continuum of water at 25 °C, with SMD18's radii for Br and I and at least 2 Å for each metal. Elements past Kr have def2's scalar-relativistic core potentials, and there is no other relativity, no spin–orbit coupling and no counterpoise correction. The second continuum is C-PCM, with 1.2 times the van der Waals radii (1.32 Å for H, and at least 2.4 Å for metals) and no surface tensions. The values in a vacuum are on the same structures. There most ions with two or more negative charges don't bind their last electrons, which only the basis holds in. Open shells are unrestricted. Several fillings of the centre's open shell were tried where its levels lie close.", "water": "With outer waters, a water molecule's chemical potential is the step from (H₂O)₁₂ to (H₂O)₁₃, by the means of about 16 searches of each. Without them, it's that of one molecule in the continuum, at 55.34 mol/L.", "properties": "Charges, spins and Wiberg's bond orders are of ωB97M-V's orbitals in SMD, in intrinsic atomic orbitals that are built on the free atoms' Hartree–Fock orbitals. The frontier levels are that calculation's too, where the lowest empty one is often a diffuse state, and the dipole is about the centre of mass.", "tests": "Of 464 species that were searched again with twice the starts, 13 came out over 14 kJ/mol lower with outer waters, which is 2.5 powers of ten in a constant, and 13 as much higher. The largest fall was 25 kJ/mol. Of 925 searches of outer waters on ions that had several, 1 ended over 25 kJ/mol above their middle one, or the lower of two. Such a stray is left out, but wouldn't be noticed in a complex with a ligand, which nearly always has only one. In 189 reactions with no outer waters, ωB97M-V/def2-QZVPPD was 2.9 kJ/mol from the main method on average (4.2% of their free energies' mean size). In 189 reactions with no outer waters, ωB97M-V by Psi4 was 0.9 kJ/mol from the main method on average (1.3% of their free energies' mean size).", "runs": "The runs below include those on rival forms, whose warnings needn't apply to the forms that are used."}, "results": [{"model": "with 12 outer waters", "equation": "[Mn(C₃H₂O₄)(H₂O)₄] + C₃H₂O₄²⁻ ⇌ [Mn(C₃H₂O₄)₂(H₂O)₂]²⁻ + 2 H₂O", "known_error": "Against 553 binding constants that were measured, or follow from measured constants, ωB97M-V's values with 12 outer waters were 2.5 powers of ten off on average (50% of their mean size), with a mean error of +1.8. The other methods' average misses were: PBE0-D3(BJ) 3.3, r²SCAN-D4 2.9, CCSD(T) 2.5 (on 131). Between like-charged cases that differ only in the ion or the ligand, the 2741 changes were off by 67% of their measured mean size, and 92% of the 1754 of a power of ten or more had the right sign. Within one oxidation state, the 2708 changes were off by 67% of their measured mean size, and 92% of the 1736 of a power of ten or more had the right sign. The check of ωB97M-V, whose marks were 2 powers of ten, 50% and 85%, was missed. For the 172 with a ligand that we class, like this one, as binding by two donors, the mean error was +2.3, with a standard deviation of 1.8. For the 9 with this case's charges, the mean error was +1.2, with a standard deviation of 2.5. For the 22 with this ion, the mean error was +1.9, with a standard deviation of 3.3. For the 6 with this ligand, the mean error was +1.2, with a standard deviation of 2.1.", "scatter": "Independent searches of one solute's outer waters scatter by about 6 kJ/mol, which here is a standard deviation of about 1.5 in the value.", "log₁₀ K of binding": {"ωB97M-V": 1.9, "PBE0-D3(BJ)": 2.0, "r²SCAN-D4": 1.6}, "agreement": "The 3 methods agree in sign, and span 0.4, or 21% of ωB97M-V's value. They share the structures and the model of the water, whose errors aren't in that spread."}, {"model": "with no outer waters", "equation": "[Mn(C₃H₂O₄)(H₂O)₄] + C₃H₂O₄²⁻ ⇌ [Mn(C₃H₂O₄)₂(H₂O)₂]²⁻ + 2 H₂O", "known_error": "Against 553 binding constants that were measured, or follow from measured constants, ωB97M-V's values with no outer waters were 9.3 powers of ten off on average (185% of their mean size), with a mean error of +9.3. The other methods' average misses were: PBE0-D3(BJ) 10.0, r²SCAN-D4 10.1, LC-ωPBE-D3(BJ) 10.4, CCSD(T) 9.1 (on 188). Between like-charged cases that differ only in the ion or the ligand, the 2741 changes were off by 121% of their measured mean size, and 93% of the 1754 of a power of ten or more had the right sign. Within one oxidation state, the 2708 changes were off by 120% of their measured mean size, and 93% of the 1736 of a power of ten or more had the right sign. The check of ωB97M-V, whose marks were 2 powers of ten, 50% and 85%, was missed. For the 172 with a ligand that we class, like this one, as binding by two donors, the mean error was +9.8, with a standard deviation of 4.6. For the 9 with this case's charges, the mean error was +9.2, with a standard deviation of 4.6. For the 22 with this ion, the mean error was +7.7, with a standard deviation of 5.3. For the 6 with this ligand, the mean error was +11.8, with a standard deviation of 3.9.", "log₁₀ K of binding": {"ωB97M-V": 9.2, "PBE0-D3(BJ)": 9.1, "r²SCAN-D4": 9.5, "LC-ωPBE-D3(BJ)": 9.4}, "agreement": "The 4 methods agree in sign, and span 0.4, or 4% of ωB97M-V's value. They share the structures and the model of the water, whose errors aren't in that spread.", "in_another_continuum": {"ωB97M-V in C-PCM": 13.4}}], "free_energy's_parts_kJ_per_mol": {"ωB97M-V energy in a vacuum": -342.7, "ωB97M-V SMD solvation": 294.9, "B3LYP-D4 nuclear motion, with spin and symmetry": -4.8, "total with no outer waters": -52.5, "ωB97M-V change to the model with outer waters": 41.8, "total with 12 outer waters": -10.7}, "species": [{"species": "[Mn(C₃H₂O₄)(H₂O)₄]", "spin": "sextet", "spins_tried": ["sextet"], "ωB97M-V_⟨S²⟩": 8.752, "coordination_number": 6, "shape": "octahedral", "opposite_each_other": ["H₂O and H₂O", "H₂O and carboxyl O of C₃H₂O₄", "H₂O and carboxyl O of C₃H₂O₄"], "bonds_to_the_centre": [{"donor": "carboxyl O of C₃H₂O₄", "B3LYP-D4_lengths_Å": [2.112, 2.115], "ωB97M-V_bond_orders": [0.21, 0.2]}, {"donor": "H₂O", "B3LYP-D4_lengths_Å": [2.249, 2.249, 2.261, 2.262], "ωB97M-V_bond_orders": [0.14, 0.14, 0.14, 0.13]}], "ωB97M-V_charges_e": {"Mn": 1.45, "C₃H₂O₄": -1.75, "H₂O, on average": 0.08}, "ωB97M-V_spin_on_the_centre": 4.79, "most_positive_proton": {"on": "O", "ωB97M-V_charge_e": 0.431, "B3LYP-D4_bond_length_Å": 0.971}, "ωB97M-V_levels_eV": {"highest filled": -8.813, "lowest empty": 0.518}, "ωB97M-V_dipole_D": 21.97, "ωB97M-V_SMD_solvation_energy_kJ_per_mol": -290.2, "B3LYP-D4_zero_point_energy_kJ_per_mol": 392.2, "symmetry_number": 2, "searched": {"relaxations by the learned potential": 660, "constitutions ranked by DFT": 84, "forms that DFT began to relax": 12}, "other_forms": [{"form": "[Mn(C₃H₂O₄)(H₂O)₅]", "spin": "sextet", "shape": "octahedral", "donors": {"carboxyl O of C₃H₂O₄": 1, "H₂O": 5}, "free_energy_above_it_with_no_outer_waters_kJ_per_mol": {"ωB97M-V": 21.6, "PBE0-D3(BJ)": 20.5, "r²SCAN-D4": 16.2, "LC-ωPBE-D3(BJ)": 26.1}}, {"form": "[Mn(C₃H₂O₄)(H₂O)₃]", "spin": "sextet", "shape": "trigonal bipyramidal", "donors": {"carboxyl O of C₃H₂O₄": 2, "H₂O": 3}, "free_energy_above_it_with_no_outer_waters_kJ_per_mol": {"ωB97M-V": 8.7, "PBE0-D3(BJ)": 4.2, "r²SCAN-D4": 8.0, "LC-ωPBE-D3(BJ)": 3.0}}], "forms_compared_with_outer_waters": {"about": "Each is from its own search, and as DFT left it. Their free energies are by ωB97M-V and the learned potential's vibrations, and are unsure by about 10 kJ/mol. ", "forms": [{"form": "[Mn(C₃H₂O₄)(H₂O)₄]", "spin": "sextet", "shape": "octahedral", "donors": {"carboxyl O of C₃H₂O₄": 2, "H₂O": 4}, "free_energy_kJ_per_mol": 0}, {"form": "[Mn(C₃H₂O₄)(H₂O)₅]", "spin": "sextet", "shape": "octahedral", "donors": {"carboxyl O of C₃H₂O₄": 1, "H₂O": 5}, "free_energy_kJ_per_mol": 9}]}, "its_clusters_with_outer_waters": [{"hydrogen_bonds_given_to_the_outer_waters": 7, "hydrogen_bonds_taken_from_them": 8, "ωB97M-V_charge_on_them_e": 0.02, "B3LYP-D4_bonds_to_the_centre_Å": {"carboxyl O of C₃H₂O₄": [2.166, 2.199], "H₂O": [2.199, 2.228, 2.248, 2.263]}, "ωB97M-V_chemical_potential_less_that_with_no_outer_waters_kJ_per_mol": -22.3}]}, {"species": "C₃H₂O₄²⁻", "spin": "singlet", "ωB97M-V_most_negative_donor's_charge_e": -0.79, "ωB97M-V_levels_eV": {"highest filled": -9.178, "lowest empty": 1.145}, "ωB97M-V_dipole_D": 4.65, "ωB97M-V_SMD_solvation_energy_kJ_per_mol": -908.0, "B3LYP-D4_zero_point_energy_kJ_per_mol": 134.9, "symmetry_number": 1, "searched": {"relaxations by the learned potential": 176, "constitutions ranked by DFT": 1, "forms that DFT began to relax": 2}, "its_clusters_with_outer_waters": [{"hydrogen_bonds_given_to_the_outer_waters": 0, "hydrogen_bonds_taken_from_them": 9, "ωB97M-V_charge_on_them_e": -0.65, "ωB97M-V_chemical_potential_less_that_with_no_outer_waters_kJ_per_mol": -29.5}, {"hydrogen_bonds_given_to_the_outer_waters": 0, "hydrogen_bonds_taken_from_them": 9, "ωB97M-V_charge_on_them_e": -0.65, "ωB97M-V_chemical_potential_less_that_with_no_outer_waters_kJ_per_mol": -34.2}, {"hydrogen_bonds_given_to_the_outer_waters": 0, "hydrogen_bonds_taken_from_them": 9, "ωB97M-V_charge_on_them_e": -0.63, "ωB97M-V_chemical_potential_less_that_with_no_outer_waters_kJ_per_mol": -34.3}]}, {"species": "[Mn(C₃H₂O₄)₂(H₂O)₂]²⁻", "spin": "sextet", "spins_tried": ["sextet"], "ωB97M-V_⟨S²⟩": 8.752, "coordination_number": 6, "shape": "octahedral", "opposite_each_other": ["H₂O and carboxyl O of C₃H₂O₄", "H₂O and carboxyl O of C₃H₂O₄", "carboxyl O of C₃H₂O₄ and carboxyl O of C₃H₂O₄"], "bonds_to_the_centre": [{"donor": "carboxyl O of C₃H₂O₄", "B3LYP-D4_lengths_Å": [2.145, 2.148, 2.153, 2.155], "ωB97M-V_bond_orders": [0.19, 0.18, 0.18, 0.18]}, {"donor": "H₂O", "B3LYP-D4_lengths_Å": [2.302, 2.311], "ωB97M-V_bond_orders": [0.12, 0.12]}], "ωB97M-V_charges_e": {"Mn": 1.42, "C₃H₂O₄, on average": -1.77, "H₂O, on average": 0.06}, "ωB97M-V_spin_on_the_centre": 4.78, "most_positive_proton": {"on": "O", "ωB97M-V_charge_e": 0.426, "B3LYP-D4_bond_length_Å": 0.97}, "ωB97M-V_levels_eV": {"highest filled": -8.311, "lowest empty": 0.724}, "ωB97M-V_dipole_D": 14.3, "ωB97M-V_SMD_solvation_energy_kJ_per_mol": -841.6, "B3LYP-D4_zero_point_energy_kJ_per_mol": 405.5, "symmetry_number": 1.0, "searched": {"relaxations by the learned potential": 616, "constitutions ranked by DFT": 64, "forms that DFT began to relax": 18}, "other_forms": [{"form": "[Mn(C₃H₂O₄)₂(H₂O)]²⁻", "spin": "sextet", "shape": "trigonal bipyramidal", "donors": {"carboxyl O of C₃H₂O₄": 4, "H₂O": 1}, "free_energy_above_it_with_no_outer_waters_kJ_per_mol": {"ωB97M-V": 5.6, "PBE0-D3(BJ)": -0.3, "r²SCAN-D4": 3.4, "LC-ωPBE-D3(BJ)": -0.9}}, {"form": "[Mn(C₃H₂O₄)₂]²⁻", "spin": "sextet", "shape": "tetrahedral", "donors": {"carboxyl O of C₃H₂O₄": 4}, "free_energy_above_it_with_no_outer_waters_kJ_per_mol": {"ωB97M-V": 19.8, "PBE0-D3(BJ)": 6.9, "r²SCAN-D4": 14.7, "LC-ωPBE-D3(BJ)": 5.5}}], "B3LYP-D4_harmonic_wavenumbers_cm⁻¹": "11 22 24 31 51 58 75 81 84 89 93 101 110 118 134 153 178 190 212 245 252 289 293 307 333 402 403 431 438 453 454 571 573 660 660 703 705 826 826 950 952 957 958 977 977 1153 1153 1279 1280 1348 1350 1414 1415 1435 1443 1572 1579 1581 1582 1591 1605 3057 3058 3156 3156 3759 3760 3836 3837", "B3LYP-D4_atoms_Å": "Mn 0.000 0.000 0.000; O -2.079 -0.349 0.395; C -2.823 0.325 1.187; O -3.970 -0.032 1.528; C -2.275 1.652 1.723; C -0.961 1.531 2.505; O 0.028 0.970 1.924; O -0.909 2.003 3.662; H -2.068 2.294 0.849; H -3.032 2.142 2.345; O 2.112 0.142 -0.365; C 2.749 1.195 -0.707; O 3.942 1.193 -1.079; C 2.006 2.535 -0.631; C 0.731 2.605 -1.482; O -0.175 1.730 -1.269; O 0.627 3.519 -2.328; H 1.698 2.674 0.419; H 2.682 3.350 -0.910; O -0.303 -1.261 -1.913; O 0.493 -2.002 1.024; H -0.425 -2.210 -1.751; H 0.451 -1.208 -2.522; H -0.266 -2.601 1.109; H 1.184 -2.533 0.596", "its_clusters_with_outer_waters": [{"hydrogen_bonds_given_to_the_outer_waters": 4, "hydrogen_bonds_taken_from_them": 12, "ωB97M-V_charge_on_them_e": -0.49, "B3LYP-D4_bonds_to_the_centre_Å": {"carboxyl O of C₃H₂O₄": [2.173, 2.181, 2.189, 2.189], "H₂O": [2.251, 2.254]}, "ωB97M-V_chemical_potential_less_that_with_no_outer_waters_kJ_per_mol": -31.2}], "the_first_cluster's_B3LYP-D4_atoms_Å": "Mn 0.000 0.000 0.000; O -2.154 -0.260 0.231; C -2.877 0.319 1.105; O -3.947 -0.169 1.545; C -2.404 1.665 1.638; C -1.113 1.554 2.459; O -0.117 0.970 1.942; O -1.097 2.068 3.608; H -2.172 2.307 0.774; H -3.189 2.137 2.235; O 2.179 0.177 -0.115; C 2.798 1.190 -0.579; O 3.901 1.124 -1.170; C 2.099 2.545 -0.439; C 0.908 2.577 -1.398; O -0.112 1.892 -1.095; O 1.015 3.230 -2.473; H 1.724 2.641 0.589; H 2.797 3.357 -0.667; O -0.005 -1.033 -2.000; O 0.263 -1.994 1.017; H -0.823 -1.528 -2.262; H 0.734 -1.674 -2.145; H -0.445 -2.612 0.747; H 1.127 -2.382 0.734; O 2.152 -2.652 -2.526; H 2.708 -1.928 -2.926; H 2.071 -3.340 -3.203; O -5.276 0.826 3.705; H -5.483 0.041 4.234; H -4.788 0.478 2.916; O 3.463 -0.491 -3.458; H 2.641 -0.015 -3.730; H 3.742 -0.021 -2.644; O 2.819 -2.477 0.150; H 2.665 -2.758 -0.778; H 2.790 -1.494 0.075; O -1.311 3.565 -3.912; H -0.476 3.428 -3.402; H -1.047 4.106 -4.671; O 0.996 0.651 -4.028; H 0.536 0.137 -3.326; H 0.973 1.572 -3.712; O 3.737 3.072 -3.323; H 3.974 2.426 -2.627; H 2.793 3.252 -3.132; O -4.620 -2.841 1.561; H -5.431 -2.956 1.043; H -4.418 -1.874 1.507; O -2.255 -2.955 0.058; H -3.059 -3.215 0.556; H -2.289 -1.965 0.114; O -2.214 -2.516 -2.628; H -2.323 -2.855 -1.705; H -1.961 -3.286 -3.158; O -3.454 2.530 5.008; H -4.102 1.931 4.575; H -2.623 2.393 4.499; O 1.279 1.977 4.960; H 0.420 2.006 4.467; H 1.103 2.453 5.785"}], "run_times": ["a search by a learned potential (OrbMol-v2, with a cheap continuum), with single points by B3LYP-D4 in C-PCM water in PySCF (25 atoms): 472 s on 16 vCPUs (AMD EPYC).", "relaxation of the likeliest forms by B3LYP-D4 in C-PCM water, in PySCF, 6 runs (22 to 31 atoms): 198 to 1,503 s each on 16 vCPUs (AMD EPYC, Intel Xeon).", "a search by a learned potential (OrbMol-v2, with a cheap continuum), with single points and forces by B3LYP-D4 in C-PCM water in PySCF, 3 runs (25 to 31 atoms): 789 to 1,489 s each on 16 vCPUs (AMD EPYC).", "a search by a learned potential (OrbMol-v2, with a cheap continuum), with single points by B3LYP-D4 in C-PCM water in PySCF, 2 runs (3 to 9 atoms): 18 to 68 s each on 8 vCPUs (AMD EPYC).", "relaxation of the likeliest forms by B3LYP-D4 in C-PCM water, in PySCF, 2 runs (3 to 9 atoms): 17 to 71 s each on 4 vCPUs (AMD EPYC).", "vibrations by B3LYP-D4 in C-PCM water, in PySCF, 2 runs (3 to 9 atoms): 5 to 139 s each on 4 vCPUs (AMD EPYC).", "def2-TZVPD single points in PySCF, in four functionals in SMD water, and in ωB97M-V also in C-PCM and a vacuum, 7 runs (3 to 22 atoms): 11 to 1,031 s each on 4 vCPUs (AMD EPYC).", "def2-TZVPD single points in PySCF, in four functionals in SMD water, and in ωB97M-V also in C-PCM and a vacuum, 7 runs (19 to 31 atoms): 666 to 2,122 s each on 8 vCPUs (AMD EPYC, Intel Xeon).", "vibrations by B3LYP-D4 in C-PCM water, in PySCF, 6 runs (19 to 25 atoms): 484 to 1,201 s each on 16 vCPUs (AMD EPYC).", "relaxation of the likeliest forms by B3LYP-D4 in C-PCM water, in PySCF (19 atoms): 233 s on 8 vCPUs (AMD EPYC).", "a search of outer waters by a learned potential (OrbMol-v2, with a cheap continuum), 6 runs (45 to 61 atoms): 790 to 1,082 s each on 32 vCPUs (AMD EPYC, Intel Xeon).", "relaxation with outer waters by B3LYP-D4 in C-PCM water, in PySCF, 4 runs (58 to 61 atoms): 868 to 5,721 s each on 32 vCPUs (AMD EPYC, Intel Xeon).", "def2-TZVPD single points in PySCF, in three functionals in SMD water, 3 runs (58 to 61 atoms): 970 to 2,789 s each on 32 vCPUs (AMD EPYC, Intel Xeon).", "vibrations with outer waters by B3LYP-D4 in C-PCM water, in PySCF, 13 runs (45 to 61 atoms): 1,426 to 3,751 s each on 32 vCPUs (AMD EPYC, Intel Xeon).", "relaxation with outer waters by B3LYP-D4 in C-PCM water, in PySCF, 3 runs (45 atoms): 764 to 1,092 s each on 16 vCPUs (AMD EPYC, Intel Xeon).", "def2-TZVPD single points in PySCF, in three functionals in SMD water, 3 runs (45 atoms): 601 to 664 s each on 16 vCPUs (AMD EPYC).", "a search by a learned potential (OrbMol-v2, with a cheap continuum and a closed-shell stand-in for the centre), with single points and forces by B3LYP-D4 in C-PCM water in PySCF (31 atoms): 1,589 s on 16 vCPUs (AMD EPYC).", "vibrations by B3LYP-D4 in C-PCM water, in PySCF (25 atoms): 902 s on 32 vCPUs (AMD EPYC).", "a search of outer waters by a learned potential (OrbMol-v2, with a cheap continuum), with a closed-shell stand-in for the centre (61 atoms): 940 s on 32 vCPUs (Intel Xeon)."]}